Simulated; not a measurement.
{"material": "amorphous Hf₀.₈Al₀.₂O₁.₉ on SiGe₃", "family": "amorphous insulators on silicon, germanium and other cubic channels", "design": {"channel": "SiGe3", "host": "Hf", "guest": "Al", "share": 0.2, "nitrogen": 0}, "what": "one cell of amorphous Hf₀.₈Al₀.₂O₁.₉", "formula": "Al8Hf32O76", "method": "Quenched from the melt with the learned potential PET-MAD, which also gave the vibrations, and relaxed with its cell in r²SCAN (our DFT code). The gap with vibrations is from one snapshot, so its difference from the gap at rest is noisy. A gap is at Γ. It passes over one filled level for every 20 anions, and up to as many empty ones that are spread over fewer than ten atoms. The optical permittivity is from r²SCAN in VASP.", "check_against_measurements": {"summary": "This method failed its check, against internal photoemission from one group on 12 channels and photoemission from seven groups on silicon. Between channels, a change in the insulator's conduction edge over the channel's valence edge was 0.68 eV off (root mean square), where 0.5 was allowed and predicting no change gives 0.70. A change of insulator was 0.69 eV off for electrons, against 0.64, and 0.87 for holes, against 0.92. Without silica, both were about twice as far off as predicting no change. Against internal photoemission, the conduction edges of insulators other than silica lay 0.5 eV too low on silicon, on average, and 0.5 eV too high on germanium. Barriers for holes were 0.7 eV too high on average, and Al₂O₃'s and HfO₂'s on silicon 0.9 to 2.3 eV too high. Nine of the alloy channels weren't compared, SiGe among them. The channel's gap, which the barrier for electrons subtracts, is unchecked, as are the density, the permittivity and the bonds.", "properties": {}}, "caveats": ["By our own rule, a cell is partly crystallised if its cations' strongest Bragg peak is over half a perfect crystal's. Glassy ones have 0.15 to 0.4 of it, and some lie between.", "The hybrid's gaps of these glasses can miss those of real films by about 2 eV either way. Silica's is 9.9 eV against a measured 8.9 (Afanas'ev and Stesmans, 2000)."], "quench_ps": 14.7, "partly_crystallised": false, "density_g_cm3": 7.856, "optical_permittivity_zz": 3.791, "gap_ev": {"r2scan": 4.603, "hse06": 5.686, "dielectric_dependent_pbe0": 6.573, "dielectric_dependent_pbe0_with_vibrations": 6.382}, "cations": {"Al": {"anions_around": 4.25, "median_bond_angstrom": 1.78}, "Hf": {"anions_around": 6.25, "median_bond_angstrom": 2.112}}, "largest_force_left_ev_angstrom": 0.019, "structure_from_learned_potential": {"lattice_angstrom": [[11.477, 0.0, 0.0], [0.0, 11.477, 0.0], [0.0, 0.0, 11.477]], "sites_fractional": [["O", 0.1512, 0.9617, 0.3769], ["Al", 0.1158, 0.2766, 0.8576], ["O", 0.9841, 0.8923, 0.2118], ["O", 0.0131, 0.4976, 0.4021], ["Hf", 0.8681, 0.5741, 0.0301], ["O", 0.6974, 0.9823, 0.5821], ["Hf", 0.1556, 0.7279, 0.761], ["O", 0.7489, 0.7824, 0.3362], ["Hf", 0.2666, 0.4853, 0.6684], ["O", 0.7729, 0.6414, 0.8747], ["O", 0.3314, 0.438, 0.2841], ["Hf", 0.0549, 0.042, 0.2551], ["O", 0.4349, 0.4957, 0.5827], ["Hf", 0.7166, 0.8111, 0.9435], ["O", 0.9549, 0.4928, 0.8844], ["O", 0.2114, 0.8048, 0.1163], ["Hf", 0.493, 0.6752, 0.6671], ["Hf", 0.2902, 0.0547, 0.4463], ["O", 0.5693, 0.7086, 0.963], ["Hf", 0.1421, 0.6234, 0.4447], ["O", 0.1558, 0.4172, 0.8058], ["O", 0.5658, 0.9261, 0.4273], ["O", 0.35, 0.2583, 0.146], ["O", 0.4019, 0.0611, 0.3068], ["O", 0.6642, 0.5784, 0.1023], ["Hf", 0.2211, 0.9368, 0.0169], ["O", 0.5029, 0.1637, 0.8412], ["O", 0.1404, 0.6048, 0.2613], ["Hf", 0.688, 0.8112, 0.4942], ["O", 0.6209, 0.1476, 0.3847], ["O", 0.0407, 0.7552, 0.4373], ["Hf", 0.4603, 0.9742, 0.8309], ["O", 0.1324, 0.6036, 0.627], ["O", 0.312, 0.6685, 0.4119], ["O", 0.921, 0.3332, 0.675], ["O", 0.9376, 0.0487, 0.407], ["O", 0.3451, 0.9036, 0.4933], ["Hf", 0.0243, 0.9093, 0.5019], ["Hf", 0.4715, 0.2346, 0.2849], ["O", 0.7797, 0.1247, 0.7501], ["O", 0.3291, 0.2422, 0.4295], ["Hf", 0.4606, 0.2969, 0.5666], ["Hf", 0.8702, 0.2741, 0.0771], ["O", 0.5497, 0.1138, 0.154], ["Al", 0.1064, 0.4995, 0.933], ["Al", 0.5846, 0.0581, 0.5085], ["Hf", 0.8, 0.157, 0.337], ["O", 0.6168, 0.9683, 0.9103], ["O", 0.7552, 0.4714, 0.4102], ["O", 0.777, 0.299, 0.2352], ["O", 0.3438, 0.3149, 0.7045], ["Al", 0.3559, 0.2106, 0.8181], ["O", 0.0406, 0.5561, 0.074], ["O", 0.7891, 0.8645, 0.7905], ["Hf", 0.9775, 0.1871, 0.5944], ["Al", 0.8058, 0.9847, 0.6945], ["O", 0.3116, 0.0659, 0.7676], ["O", 0.8691, 0.5376, 0.2105], ["O", 0.4509, 0.8121, 0.2639], ["O", 0.5531, 0.5592, 0.7705], ["Al", 0.4069, 0.7927, 0.4138], ["Hf", 0.6768, 0.0556, 0.0488], ["O", 0.7495, 0.1962, 0.9812], ["Hf", 0.545, 0.9664, 0.2588], ["Hf", 0.2108, 0.6363, 0.1038], ["O", 0.7874, 0.4196, 0.0406], ["O", 0.9909, 0.72, 0.7838], ["O", 0.5513, 0.3628, 0.1897], ["O", 0.8598, 0.8202, 0.5646], ["O", 0.1472, 0.0841, 0.5628], ["O", 0.8421, 0.2469, 0.4838], ["O", 0.4537, 0.1145, 0.5604], ["O", 0.61, 0.2758, 0.6422], ["Hf", 0.1483, 0.016, 0.7255], ["Hf", 0.179, 0.2551, 0.1088], ["O", 0.8091, 0.9482, 0.0316], ["O", 0.9544, 0.01, 0.6491], ["O", 0.171, 0.1816, 0.2818], ["O", 0.8586, 0.5401, 0.6436], ["O", 0.065, 0.2935, 0.4923], ["Hf", 0.8403, 0.7091, 0.7048], ["O", 0.1776, 0.6392, 0.9215], ["Hf", 0.6992, 0.4658, 0.2436], ["Al", 0.8691, 0.4438, 0.7669], ["O", 0.7329, 0.0143, 0.2388], ["Hf", 0.6227, 0.5277, 0.9159], ["O", 0.2461, 0.2266, 0.9254], ["Hf", 0.4292, 0.5257, 0.4019], ["O", 0.2389, 0.4607, 0.4939], ["O", 0.6717, 0.7133, 0.64], ["O", 0.1429, 0.0729, 0.0915], ["O", 0.4971, 0.4171, 0.9591], ["Hf", 0.1838, 0.3373, 0.3745], ["O", 0.3859, 0.6086, 0.1075], ["O", 0.0685, 0.1716, 0.7613], ["Hf", 0.4034, 0.4241, 0.102], ["O", 0.1598, 0.8942, 0.8611], ["O", 0.5146, 0.3628, 0.4132], ["O", 0.2278, 0.4387, 0.042], ["O", 0.1372, 0.8615, 0.6377], ["Hf", 0.886, 0.4255, 0.5039], ["O", 0.7307, 0.4, 0.822], ["O", 0.3219, 0.641, 0.7261], ["Al", 0.0181, 0.5104, 0.2378], ["O", 0.0314, 0.286, 0.9903], ["O", 0.0824, 0.3679, 0.2199], ["Hf", 0.5362, 0.698, 0.1439], ["O", 0.3845, 0.9478, 0.9805], ["O", 0.8284, 0.7397, 0.0681], ["O", 0.5522, 0.5804, 0.2878], ["Hf", 0.6658, 0.2374, 0.7975], ["O", 0.5173, 0.7107, 0.4885], ["O", 0.6204, 0.8611, 0.124], ["Hf", 0.8212, 0.8591, 0.1966], ["O", 0.9242, 0.15, 0.1953], ["O", 0.4717, 0.837, 0.7352]]}, "structure_after_r2scan": {"lattice_angstrom": [[11.276, 0.055, 0.287], [0.055, 11.738, 0.042], [0.287, 0.042, 11.415]], "sites_fractional": [["O", 0.1559, 0.9694, 0.3787], ["Al", 0.1144, 0.2791, 0.8564], ["O", 0.0167, 0.9086, 0.1642], ["O", 0.0076, 0.5007, 0.4052], ["Hf", 0.8641, 0.5756, 0.0346], ["O", 0.6939, 0.9789, 0.5854], ["Hf", 0.1534, 0.729, 0.7586], ["O", 0.7755, 0.7956, 0.3336], ["Hf", 0.2666, 0.4854, 0.6606], ["O", 0.7697, 0.6445, 0.8757], ["O", 0.3312, 0.427, 0.2785], ["Hf", 0.0628, 0.0486, 0.2569], ["O", 0.4346, 0.4782, 0.5746], ["Hf", 0.7172, 0.8111, 0.9496], ["O", 0.9532, 0.4955, 0.8869], ["O", 0.2273, 0.7861, 0.1144], ["Hf", 0.4914, 0.6977, 0.6723], ["Hf", 0.2948, 0.0543, 0.4538], ["O", 0.5639, 0.7143, 0.9687], ["Hf", 0.1388, 0.6231, 0.4415], ["O", 0.1535, 0.4167, 0.8011], ["O", 0.5797, 0.9296, 0.4188], ["O", 0.3536, 0.2552, 0.1391], ["O", 0.4053, 0.0598, 0.3085], ["O", 0.6691, 0.5808, 0.0996], ["Hf", 0.1818, 0.921, 0.0306], ["O", 0.495, 0.1621, 0.8448], ["O", 0.1443, 0.5976, 0.2587], ["Hf", 0.6969, 0.8152, 0.4907], ["O", 0.6226, 0.1478, 0.39], ["O", 0.0554, 0.7643, 0.43], ["Hf", 0.4502, 0.9787, 0.8507], ["O", 0.1308, 0.6063, 0.6238], ["O", 0.3165, 0.6631, 0.4141], ["O", 0.9108, 0.3321, 0.6841], ["O", 0.9272, 0.0228, 0.3895], ["O", 0.3473, 0.9028, 0.4955], ["Hf", 0.0233, 0.9105, 0.5035], ["Hf", 0.4722, 0.2312, 0.2763], ["O", 0.7515, 0.1228, 0.7658], ["O", 0.3307, 0.2396, 0.4256], ["Hf", 0.4683, 0.2938, 0.5605], ["Hf", 0.8697, 0.2751, 0.0832], ["O", 0.5544, 0.1115, 0.1519], ["Al", 0.1064, 0.4978, 0.9314], ["Al", 0.5834, 0.0518, 0.5085], ["Hf", 0.8004, 0.153, 0.3404], ["O", 0.6067, 0.9636, 0.9273], ["O", 0.7536, 0.4586, 0.4149], ["O", 0.7733, 0.2947, 0.2441], ["O", 0.3388, 0.3087, 0.6948], ["Al", 0.3506, 0.2058, 0.8073], ["O", 0.0405, 0.5533, 0.0752], ["O", 0.7832, 0.8646, 0.7892], ["Hf", 0.9797, 0.1916, 0.6062], ["Al", 0.7912, 0.9915, 0.7032], ["O", 0.3047, 0.0636, 0.7675], ["O", 0.8656, 0.5417, 0.218], ["O", 0.4522, 0.8115, 0.2671], ["O", 0.5408, 0.5726, 0.7704], ["Al", 0.4041, 0.788, 0.4169], ["Hf", 0.6882, 0.0592, 0.0427], ["O", 0.753, 0.2043, 0.9836], ["Hf", 0.5484, 0.9619, 0.254], ["Hf", 0.2174, 0.6252, 0.0961], ["O", 0.7928, 0.4196, 0.0589], ["O", 0.9874, 0.7155, 0.7873], ["O", 0.5537, 0.362, 0.1793], ["O", 0.8677, 0.8169, 0.5624], ["O", 0.1435, 0.0875, 0.569], ["O", 0.8511, 0.2353, 0.4853], ["O", 0.452, 0.1134, 0.5631], ["O", 0.6094, 0.2864, 0.6506], ["Hf", 0.1407, 0.0145, 0.734], ["Hf", 0.1805, 0.2546, 0.1043], ["O", 0.8184, 0.9482, 0.0192], ["O", 0.941, 0.0179, 0.6484], ["O", 0.1689, 0.185, 0.2819], ["O", 0.8616, 0.5408, 0.6444], ["O", 0.0647, 0.3019, 0.5013], ["Hf", 0.8406, 0.71, 0.7027], ["O", 0.1797, 0.6344, 0.9145], ["Hf", 0.6994, 0.4611, 0.2461], ["Al", 0.8695, 0.45, 0.7709], ["O", 0.7386, 0.0166, 0.2256], ["Hf", 0.6158, 0.5395, 0.9091], ["O", 0.245, 0.2323, 0.9207], ["Hf", 0.4214, 0.5112, 0.3976], ["O", 0.2379, 0.462, 0.4866], ["O", 0.6745, 0.7173, 0.6398], ["O", 0.1509, 0.0804, 0.0902], ["O", 0.5103, 0.4041, 0.9448], ["Hf", 0.1848, 0.3362, 0.3715], ["O", 0.3961, 0.5931, 0.1055], ["O", 0.0618, 0.1703, 0.7719], ["Hf", 0.4094, 0.4148, 0.09], ["O", 0.1424, 0.891, 0.8655], ["O", 0.52, 0.3572, 0.4006], ["O", 0.2329, 0.4368, 0.034], ["O", 0.1322, 0.867, 0.6413], ["Hf", 0.8834, 0.4198, 0.5082], ["O", 0.7275, 0.4123, 0.8293], ["O", 0.3201, 0.6424, 0.7101], ["Al", 0.0169, 0.5097, 0.239], ["O", 0.0321, 0.2936, 0.9931], ["O", 0.0817, 0.3686, 0.2227], ["Hf", 0.5366, 0.6945, 0.1491], ["O", 0.35, 0.9512, 0.9873], ["O", 0.8416, 0.7434, 0.0661], ["O", 0.5535, 0.579, 0.2932], ["Hf", 0.6525, 0.2528, 0.8093], ["O", 0.5221, 0.7278, 0.4952], ["O", 0.6355, 0.8499, 0.1304], ["Hf", 0.8425, 0.8689, 0.1855], ["O", 0.9314, 0.1542, 0.1981], ["O", 0.4635, 0.8454, 0.7506]]}, "run_times": ["r²SCAN and HSE06 on the channel's crystal in our DFT code (8 atoms): 227 s on 16 vCPUs (AMD EPYC).", "melt, quench and vibrations of the glass with PET-MAD, 6 runs (116 atoms): 1,861 to 2,797 s each on 4 vCPUs (AMD EPYC).", "r²SCAN relaxation of the glass in our DFT code, 6 runs (116 atoms): 190 to 754 s each on 16 vCPUs (AMD EPYC, Intel Xeon).", "levels of the glass in our DFT code, once with HSE06 and twice with dielectric-dependent PBE0, 6 runs (116 atoms): 586 to 992 s each on 16 vCPUs (AMD EPYC, Intel Xeon).", "melt and quench of the insulator on the channel with PET-MAD, 10 runs (220 atoms): 720 to 1,123 s each on 16 vCPUs (AMD EPYC, Intel Xeon).", "r²SCAN relaxation of the stack in our DFT code, 10 runs (220 atoms): 225 to 613 s each on 16 vCPUs (Intel Xeon)."]}